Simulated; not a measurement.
{"formula": "K3Sc2CrSe6", "space_group": "C2/m", "property": "magnetic ground state among collinear orders", "method": {"name": "r²SCAN+rVV10", "program": "dft", "known_error": "On insulators without a U in our tests, it told rightly whether a magnet has a net moment or is an antiferromagnet in 124 of 135, missed measured ordered moments by 0.4 μB on average, and gave an order to 9 of 22 that really have none. Its competing phases and elements may have used any of our builds. Put on one zero, their energies agreed within 0.13 meV per atom in nine of ten, but about one magnetic run in fifty ended in another state."}, "notes": ["The moments are spins alone, and a site's is that within a sphere whose radius is about 0.4 of its atom's shortest bond.", "A label such as Se1 counts that element's sites, in the structure's order.", "Without a U, the gap in r²SCAN+rVV10 of a compound with moments on an open d shell can be several times too narrow."], "caution": "Some of these results are doubtful; see the notes after them.", "values": {"magnetic_order": "ferromagnetic", "kind_of_order_is_decided_in_this_method": false, "net_moment_μB_per_formula_unit": 3.0, "magnetisation_T": 0.12, "site_moments_μB": {"Cr": 2.97, "Se1": -0.03, "Se2": -0.03}, "list_of_orders": [{"order": "spins opposed in none of the Cr–Cr pairs at 6.78 Å and all at 7.82 Å", "energy_meV_per_magnetic_atom": -0.1}, {"order": "parallel spins", "energy_meV_per_magnetic_atom": 0}, {"order": "spins opposed in 1/3 of the Cr–Cr pairs at 6.78 Å and all at 7.82 Å", "energy_meV_per_magnetic_atom": 1.3}, {"order": "spins opposed in 2/3 of the Cr–Cr pairs at 6.78 Å and all at 7.82 Å", "energy_meV_per_magnetic_atom": 2.7}]}, "structure": {"cell": {"a": 6.781, "b": 11.748, "c": 7.822, "beta": 106.84}, "sites": [["K", "2a", 0, 0, 0], ["K", "4g", 0, 0.3294, 0], ["Sc", "4h", 0, 0.1662, 0.5], ["Cr", "2d", 0, 0.5, 0.5], ["Se", "4i", 0.2444, 0, 0.6939], ["Se", "8j", 0.2244, 0.3398, 0.6924]], "relaxed_in": "r²SCAN+rVV10", "starting_structure": "a calculated one from the Alexandria database"}, "ground_state": {"method": "r²SCAN+rVV10", "program": "dft", "energy_above_hull_meV_per_atom": 19}, "notes_on_the_results": {"notes": ["By their coarse meshes of k-points, the list's energies can be several meV off.", "The magnetic order is undecided, since the lowest states are too close to rank with confidence. One of them has opposed spins and no net moment, and the values are for another.", "No state is clearly lower than this one, of those found from eight collinear starts. The list's distances and energies, per Cr, are from rougher runs with fewer k-points, on the structure relaxed from parallel spins. With the full k-points, and relaxed only where that promised a gain, the best other state lies 0.1 meV per Cr lower. That is so slight that parallel spins are shown by convention. In the rougher runs, an opposed order at +1.3 meV per Cr has a gap in r²SCAN+rVV10 that is 0.07 eV wider than parallel spins'. The list leaves out further states, from +2.8 up."]}}